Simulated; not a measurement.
{"formula": "MgVRuRh", "space_group": "F-43m", "property": "plasma frequency and Fermi velocity", "method": {"name": "r²SCAN", "program": "The DFT code and BoltzTraP2 26.3.1", "known_error": "In our tests on 28 metals, its plasma frequencies missed the measured ones by 13% in the median and were mostly too high, most of all in the magnets Fe and FeSn, at 1.7 and 2.6 times the measured."}, "notes": ["BoltzTraP2 interpolated the bands from 2024 irreducible k-points. The sums over the Fermi surface are at 300 K, without spin–orbit coupling. The plasma frequency is Drude's, unscreened. All electrons are taken to have one mean free path λ, which isn't calculated. Correlations that make electrons heavier are left out."], "caution": "Some of these results are doubtful; see the notes after them.", "structure": {"cell": {"a": 6.04}, "sites": [["Mg", "4a", 0, 0, 0], ["V", "4b", 0.5, 0.5, 0.5], ["Ru", "4c", 0.25, 0.25, 0.25], ["Rh", "4d", 0.75, 0.75, 0.75]], "relaxed_in": "r²SCAN", "starting_structure": "a calculated one from the Alexandria database"}, "values": {"plasma_frequency_eV": 1.49, "rms_fermi_velocity_1e5_m_per_s": 4.15, "resistivity_times_mean_free_path_1e-16_ohm_m2": 103}, "ground_state": {"method": "r²SCAN", "program": "dft", "energy_above_hull_meV_per_atom": 55, "magnetic_order": "none"}, "notes_on_the_results": {"notes": ["On their own k-mesh, these sums have 0.068 states per eV and atom at the Fermi level.", "In this method it has few carriers, whose number rests on a slight overlap of the bands, so these figures are only rough."]}, "run_times": {"this_property": ["r²SCAN single point with band energies, 8 runs (4 atoms, 9×9×9 k-mesh): from 7 s (bands at 56 k-points) to 18 s (bands at 320 k-points) on 4 vCPUs (AMD EPYC), summing to 1.8 min.", "r²SCAN single point with band energies (4 atoms, 9×9×9 k-mesh, bands at 2,024 k-points): 12 s on 16 vCPUs (AMD EPYC).", "BoltzTraP2, band interpolation and Boltzmann transport, 5 runs (4 atoms, 6 bands): from 6 s (56 irreducible k-points) to 70 s (2,024 irreducible k-points) on 4 vCPUs (AMD EPYC), summing to 1.7 min.", "Together these used 17 vCPU-minutes."]}}